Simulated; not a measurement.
{"formula": "TiAuSn", "space_group": "P6_3mc", "property": "electric field gradients and quadrupole couplings", "method": {"name": "r²SCAN", "program": "dft", "known_error": "These runs use the DFT code's usual PAW data, as the ground state did."}, "notes": ["The gradients are for atoms at rest. Vzz is the tensor's principal value of largest size. A coupling is the size of eQVzz/h, for the isotope's tabulated quadrupole moment Q (Stone, IAEA, INDC(NDS)-0833, 2021).", "Spin–orbit coupling is left out, which can move the gradients at and beside Au and Sn. In our tests it moved some heavy elements' by next to nothing, and Bi's in Bi₂Se₃ by over half.", "The gradients are those of the magnetic state, whose order, uneven filling of the orbitals or slight distortion can give a site a gradient or an asymmetry that the structure's symmetry forbids. Where it makes a site's atoms differ, the largest is given. An NQR line leaves out the hyperfine field of that order, which would split it.", "The remaining notes are on the crystal's structure and ground state.", "r²SCAN puts grey tin, the reference for Sn, about 0.1 eV per atom too far below white tin, the metal (against the real difference in Mehl et al., arXiv:2010.07168). So a metal's formation energy can be about 0.1 eV too high for each Sn atom, as our fit to measured intermetallics also finds, with a wide scatter. That changes its energy above the hull only where elemental Sn is a competing phase.", "r²SCAN can give a metal moments that are too large, or that the real one lacks, and can choose the wrong order."], "caution": "Some of these results are doubtful; see the notes after them.", "structure": {"cell": {"a": 4.566, "c": 6.536}, "sites": [["Ti", "2a", 0, 0, 0], ["Au", "2b", "1/3", "2/3", 0.1857], ["Sn", "2b", "1/3", "2/3", 0.7645]], "relaxed_in": "r²SCAN", "starting_structure": "a guess, made by putting other elements into a known structure and scaling its cell"}, "values": {"sites": {"Ti": {"Vzz_1e21_V_per_m2": -3.94, "asymmetry": 0.1, "isotope": "49Ti", "quadrupole_coupling_size_MHz": 23.5, "highest_NQR_line_MHz": 5.04}, "Au": {"Vzz_1e21_V_per_m2": 6.01, "asymmetry": 0.25, "Vzz_axis": "towards a neighbouring Sn", "isotope": "197Au", "quadrupole_coupling_size_MHz": 79.4, "highest_NQR_line_MHz": 40.1}, "Sn": {"Vzz_1e21_V_per_m2": 9.77, "asymmetry": 0.0}}}, "ground_state": {"method": "r²SCAN", "program": "dft", "energy_above_hull_meV_per_atom": 112, "magnetic_order": "antiferromagnetic"}, "notes_on_the_results": {"notes": ["By Löwdin's projections in the DFT code, Au's d orbitals hold 9.60 electrons, and dxy + dx²−y² − (dxz + dyz)/2 − dz² is −0.06, with z along the axis of Vzz. These counts move charge from anions to cations, so they compare only between sites with like neighbours, and to about 0.03 electron. A positive imbalance makes Vzz more positive, but uneven p orbitals, which aren't counted, often outweigh it.", "The gradient at Au is less sure than the known error says. Those of linear gold(I) were 11 to 38% too small, and those of square-planar gold(III) up to 1.9 mm/s off, most of all where the measured one is near zero.", "At Ti and Sn, a coarser mesh of k-points may change the gradient by up to a quarter, or by 0.04 × 10²¹ V/m² where it is small.", "The remaining notes are on the crystal's structure and ground state.", "In its magnetic order, a distortion strains the crystal by up to 0.5% and shifts atoms by up to 0.01 Å, which is averaged out in the structure that is given."]}, "run_times": {"this_property": ["r²SCAN single point with electric field gradients (12 atoms, 840 k-points, spin-polarised): 2.4 min on 16 vCPUs (Intel Xeon).", "r²SCAN single point with electric field gradients on a coarser k-mesh as a check (12 atoms, 400 k-points, spin-polarised): 6.2 min on 4 vCPUs (Intel Xeon).", "r²SCAN single point (12 atoms, 400 k-points, spin-polarised): 57 s on 16 vCPUs (AMD EPYC).", "Together these used 78 vCPU-minutes."]}}